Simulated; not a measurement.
{"step": "AlH2(EtCp)* → AlH(EtCp)* + H*", "abbreviations": {"EtCp": "ethylcyclopentadienyl, C7H9"}, "face": "Ni₂Al₃(10-11)", "about": "Part of a network of reactions for the thermal atomic layer deposition of Ni2Al3 on itself. The slab was cut from the crystal at rev-vdW-DF2's lattice (a = 4.023, c = 4.895 Å), and is 8.5 Å thick, with its lowest 56% of atoms held and Al outermost. In rev-vdW-DF2 it had the lowest surface energy of 27 endings of 9 low-index faces that aren't polar, each in its smallest cell, at chemical potentials midway between those of the film's equilibria with its two neighbouring solids. In rev-vdW-DF2's tests of this slab with Cl, CO and an adatom, a finer k-mesh than the energies' moved an energy of adsorption by up to 0.01 eV (0.9%), a wider cell (where the site was the same) by 0.01 eV (0.9%), and more held layers by 0.04 eV (2.9%), where the percentages are of those energies' mean size.", "method": "Plane-wave PAW DFT in our DFT code. rev-vdW-DF2 made the structures and vibrations, from starts that learned potentials proposed, and r²SCAN+rVV10, optB88-vdW and RPBE are single points on those structures. optB88-vdW is close kin to rev-vdW-DF2, so their agreement shows little, and RPBE has no dispersion, so it binds large fragments too weakly. A star marks what is adsorbed. Each fragment is alone in its cell on a clean face, where a film that grows is crowded and rough. Energies are electronic, with no zero-point energy unless they say so. The slab is Al60Ni30, with its lowest 50 atoms held, in a cell of 1.21 nm² by 27.5 Å, with a dipole correction. Its k-mesh is 2×2 shifted for structures and 3×3 for energies, which are extrapolated from a Gaussian smearing of 0.2 eV. Each energy had a search for lower electronic states. rev-vdW-DF2's also tested for a magnet, and the other methods have spin only where it found one. Wavenumbers are with the slab held still, so by the reduced mass the stretch of a bond to one of its atoms is too low, by up to about half where that atom is much the lighter. Reactants and products are each at their lowest found, and apart, from runs that aren't among those timed here. Free molecules and solids were relaxed in rev-vdW-DF2 too, in cells and meshes of their own, and each method has one cutoff for them and the slab. Atoms count as bonded within 1.22 times the sum of their covalent radii plus 0.1 Å, and hollows of different stacking aren't told apart.", "search": "The learned potential PET-MAD began 18 scans and 40 guesses with the bonds half made, and refined the lowest, which it also tried at 24 other places. Another learned potential climbed from 32 copies of the lowest tops. DFT tried 3 of the lowest paths, and a lower one may exist. Moves between sites and conformers are taken to be faster than the step. One calculator jumped between all these structures, which is the likely cause of any warning on its trajectory's energy.", "known_errors": ["Against 15 barriers of small molecules on Ru, Rh, Ir and NiAl, derived from measurements (three are those of functionals that match molecular beams, one of them RPBE), the mean absolute error was 0.41 eV (46% of the mean size) in rev-vdW-DF2, 0.50 (55%) in r²SCAN+rVV10, 0.35 (39%) in optB88-vdW and 0.16 (18%) in RPBE. On average rev-vdW-DF2 put the 7 from the gas 0.56 eV (77%) too low, the 5 splittings on the surface 0.29 eV (31%) too low and the 3 recombinations 0.28 eV (22%) too high. In rev-vdW-DF2, 29 differences between them of over 0.2 eV (0.87 on average) were 58% off, and 86% had the right sign. So rev-vdW-DF2 missed our pass mark (0.2 eV and 25%, with differences under 50% off and 85% right in sign). RPBE met it. Trends between faces are barely tested. No measured case had a halogen, a precursor or a large ligand, or was on Mo or a silicide.", "In all 26 whole reactions that were checked against tabulated enthalpies (of metal halides, carbonyls and RuO₄), all four methods put the way from the gaseous precursor to the film too far uphill, by a mean 1.6 to 1.9 eV a molecule (47% to 57% of the mean size). Their spread doesn't show this error, and how it's shared among the steps is unknown.", "A random 162 steps were searched again on PET-MAD alone, about three times as hard and from another seed. In rev-vdW-DF2 its top was over 0.1 eV lower (about 14% of a typical barrier) in 24, and that much higher in 11. Only 10 of the lower ones were converged saddles that lead to the products, and those were at most 0.5 eV lower.", "As a test of the program alone, VASP made r²SCAN+rVV10 single points on the same structures for 1099 steps of smaller fragments without spin. Its barriers differed from our DFT code's by a mean 0.004 eV (0.6% of their mean size), and by at most 0.03."], "outcome": "The top is a saddle that was converged on DFT's forces, with a negative curvature along its mode. DFT relaxations from its two sides gave the structures before and after it. Those could stop at 0.05 eV/Å, so either may be a shelf and no true minimum.", "top_above_the_reactants_eV": {"r²SCAN+rVV10": 0.47, "optB88-vdW": 0.35, "RPBE": -0.45}, "top_above_the_free_molecule_eV": {"r²SCAN+rVV10": -2.25, "optB88-vdW": -2.11, "RPBE": -1.27, "signs": "agree"}, "reaction_energy_eV": {"rev-vdW-DF2": 0.07, "r²SCAN+rVV10": 0.17, "optB88-vdW": 0.02, "RPBE": -0.77, "range": "0.94 eV, 365% of their mean size (0.15 eV without RPBE)", "signs": "differ, but only by RPBE's"}, "rates": {"about": "By transition-state theory, at kT/h over the highest in free energy of the top and the two sides, with no tunnelling, diffusion or count of equivalent paths. Where two fragments meet, a constant is per site, and is to be multiplied by both coverages. The adsorbate's atoms vibrate harmonically on a rigid slab, with imaginary modes and those under 50 cm⁻¹ raised to that, which understates the entropy of what is loosely bound.", "°C": [200, 300, 400], "forward": {"rev-vdW-DF2_zero_point_change_to_the_top_eV": 0.03, "rev-vdW-DF2_prefactor_over_the_top_at_300_°C_per_s": "1.3e+15", "log10_rate_constant_per_s": {"rev-vdW-DF2": [10.7, 11.6, 12.2], "r²SCAN+rVV10": [9.7, 10.7, 11.5], "optB88-vdW": [11.0, 11.8, 12.4], "RPBE": [13.0, 13.1, 13.1], "range": [3.3, 2.4, 1.6], "range_without_RPBE": [1.3, 1.1, 0.9]}}, "backward": {"rev-vdW-DF2_zero_point_change_to_the_top_eV": -0.03, "rev-vdW-DF2_prefactor_over_the_top_at_300_°C_per_s": "3.5e+12", "log10_rate_constant_per_s": {"rev-vdW-DF2": [9.5, 10.1, 10.5], "r²SCAN+rVV10": [9.7, 10.2, 10.6], "optB88-vdW": [9.4, 9.9, 10.3], "RPBE": [2.9, 4.2, 5.2], "range": [6.8, 6.0, 5.4], "range_without_RPBE": [0.3, 0.3, 0.3]}}, "from_the_gas": {"about": "Of an ideal gas that is trapped at every collision, and then either leaves or takes this step, on 15 sites a nm².", "collisions_per_site_and_s_at_10_Pa": [7300.0, 6600.0, 6100.0], "log10_chance_per_collision": {"rev-vdW-DF2": [0.0, 0.0, 0.0], "r²SCAN+rVV10": [0.0, 0.0, 0.0], "optB88-vdW": [0.0, 0.0, 0.0], "RPBE": [0.0, -0.4, -1.2], "range": [0.0, 0.4, 1.2], "range_without_RPBE": [0.0, 0.0, 0.0]}}}, "in_rev-vdW-DF2": {"apart": {"AlH2(EtCp)*": "Al to 4 Al and 1 Ni; C to 1 Al (×4); H to 1 Al (×2)", "AlH(EtCp)*": "Al to 2 Al; H to 1 Al", "H*": "H to 1 Al"}, "along_the_path": {"before": {"eV_against_the_top_on_the_structures_mesh": -0.05, "parting_Al1–H18_Å": 1.91, "bonded": "Al to 3 Al; H to 1 Al (×2)"}, "top": {"eV_against_the_top_on_the_structures_mesh": 0.0, "parting_Al1–H18_Å": 2.56, "bonded": "Al to 2 Al; H to 1 Al (×2)"}, "after": {"eV_against_the_top_on_the_structures_mesh": -0.13, "parting_Al1–H18_Å": 4.34, "bonded": "Al to 4 Al; H to 1 Al (×2)"}}, "at_the_top": {"bonds_to_the_slab_Å": {"Al1–Al(s)": [2.52, 2.99], "H18–Al(s)": [1.65], "H19–Al(s)": [1.71]}, "own_bonds_Å": {"C2–C6": 1.53, "Al1–C9": 2.34, "C6–C9": 1.5, "Al1–C10": 2.18, "C9–C10": 1.44, "Al1–C12": 2.21, "C10–C12": 1.43, "Al1–C14": 2.32, "C12–C14": 1.42, "Al1–C16": 2.4, "C9–C16": 1.42, "C14–C16": 1.42, "Al1–H19": 1.92}, "bader_charge_e": -1.31, "bader_charges_e": {"Al1": 1.04, "C2": 0.03, "C6": 0.07, "C9": -0.16, "C10": -0.3, "C12": -0.24, "C14": -0.2, "C16": -0.16}, "work_function_eV": {"clean": 3.87, "with_it": 3.56}, "largest_move_of_a_slab_atom_Å": 0.35, "wavenumbers_cm-1": "33i 32 40 51 61 90 154 164 188 219 240 319 382 409 456 476 483 587 591 621 760 769 790 825 835 849 870 905 975 1015 1034 1049 1057 1067 1186 1223 1253 1303 1345 1358 1372 1384 1404 1422 1442 1451 1472 1583 2914 2924 2947 2988 3011 3124 3129 3139 3147", "structure_Å": "Al1 0.00 0.00 2.34; C2 -2.56 2.79 3.95; H3 -3.62 3.07 4.04; H4 -2.28 2.89 2.89; H5 -1.97 3.52 4.52; C6 -2.33 1.36 4.44; H7 -2.61 1.29 5.51; H8 -2.99 0.67 3.90; C9 -0.91 0.88 4.30; C10 -0.49 -0.48 4.41; H11 -1.13 -1.34 4.61; C12 0.94 -0.53 4.27; H13 1.56 -1.42 4.29; C14 1.38 0.80 4.03; H15 2.41 1.10 3.83; C16 0.25 1.66 4.06; H17 0.27 2.73 3.86; H18 -2.50 -0.26 1.84; H19 0.38 -1.80 1.80; Al(s) -0.04 0.85 -0.04; Al(s) 0.74 -1.86 0.12; Al(s) -2.66 0.06 0.23"}}, "notes": ["No barrier was sought between the gas and its adsorbed state.", "In RPBE the top lies below the reactants or the products, so the barrier is only the rise to the higher of those."], "notes_on_the_results": {"doubts": ["AlH2(EtCp)* has a ring that lies on the slab, and holds its Al by only one carbon, so it's well on the way to splitting."]}, "run_times": ["a search for a fragment's poses with the learned potential PET-MAD (109 atoms): 1,664 s on 16 vCPUs (Intel Xeon).", "a search for a step's saddles with the learned potential PET-MAD (109 atoms): 2,248 s on 16 vCPUs (AMD EPYC).", "rev-vdW-DF2 search for a saddle and its ends in our DFT code, with the learned potential PET-MAD choosing the steps, 2 runs (109 atoms): 602 to 1,392 s each on 16 vCPUs (Intel Xeon).", "rev-vdW-DF2 relaxation of a slab in our DFT code (90 atoms): 31 s on 16 vCPUs (AMD EPYC).", "rev-vdW-DF2 single point on a slab in our DFT code, with a search for lower electronic states, 3 runs (90 to 109 atoms): 22 to 587 s each on 16 vCPUs (AMD EPYC, Intel Xeon).", "r²SCAN+rVV10 single point on a slab in our DFT code, with a search for lower electronic states, 2 runs (90 to 109 atoms): 209 to 327 s each on 16 vCPUs (Intel Xeon).", "optB88-vdW single point on a slab in our DFT code, with a search for lower electronic states, 2 runs (90 to 109 atoms): 66 to 123 s each on 16 vCPUs (AMD EPYC, Intel Xeon).", "RPBE single point on a slab in our DFT code, with a search for lower electronic states, 2 runs (90 to 109 atoms): 60 to 205 s each on 16 vCPUs (Intel Xeon).", "searches for saddles and their ends with a learned potential, and not DFT (109 atoms): 24 s on one shared H100.", "rev-vdW-DF2 force constants of an adsorbate by finite differences in our DFT code, 4 runs (109 atoms): 468 to 1,499 s each on 16 vCPUs (AMD EPYC, Intel Xeon)."]}